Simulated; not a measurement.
{"formula": "Au2S", "space_group": "Cmcm", "property": "Mössbauer parameters", "of": {"nucleus": "197Au"}, "method": {"name": "r²SCAN", "program": "dft", "known_error": "Those of linear gold(I) were 11 to 38% too small, and those of square-planar gold(III) up to 1.9 mm/s off, most of all where the measured one is near zero."}, "notes": ["Spin–orbit coupling is left out, which can move the gradients at and beside Au. In our tests it moved some heavy elements' by next to nothing, and Bi's in Bi₂Se₃ by over half."], "caution": "The crystal's structure or ground state is in some doubt; see the notes after the results.", "structure": {"cell": {"a": 4.496, "b": 8.749, "c": 7.28}, "sites": [["Au", "4a", 0, 0, 0], ["Au", "4c", 0, 0.2606, 0.25], ["S", "4c", 0, 0.8361, 0.25]], "relaxed_in": "r²SCAN", "starting_structure": "a calculated one from the Alexandria database"}, "values": {"sites": {"Au1": {"isomer_shift_mm_per_s": null, "quadrupole_splitting_mm_per_s": -4.42, "Vzz_1e21_V_per_m2": -40.8, "asymmetry": 0.36, "Vzz_axis": "towards a neighbouring S"}, "Au2": {"isomer_shift_mm_per_s": null, "quadrupole_splitting_mm_per_s": -3.56, "Vzz_1e21_V_per_m2": -32.8, "asymmetry": 0.36, "Vzz_axis": "along a"}}}, "ground_state": {"method": "r²SCAN", "program": "dft", "energy_above_hull_meV_per_atom": 78, "magnetic_order": "none"}, "notes_on_the_results": {"notes": ["The parameters are for atoms at rest. Velocities are for the γ ray of 77.3 keV. The splitting has the sign of eQVzz, for the ground level's tabulated quadrupole moment Q of +547 mb (Stone, IAEA, INDC(NDS)-0833, 2021). A site's number counts its element's sites in the structure's order.", "At Au1 the isomer shift comes out as +2.27 mm/s.", "At Au2 the isomer shift comes out as +0.51 mm/s.", "By Löwdin's projections in the DFT code, Au1's d orbitals hold 9.66 electrons, and dxy + dx²−y² − (dxz + dyz)/2 − dz² is +0.26, with z along the axis of Vzz; Au2's d orbitals hold 9.73 electrons, and dxy + dx²−y² − (dxz + dyz)/2 − dz² is +0.17, with z along the axis of Vzz. These counts move charge from anions to cations, so they compare only between sites with like neighbours, and to about 0.03 electron. A positive imbalance makes Vzz more positive, but uneven p orbitals, which aren't counted, often outweigh it.", "The isomer shift is against a source in Pt, from the density at the nucleus by a straight line that is fitted to the measured shifts of 12 sites. It misses those by nearly a fifth of their range, so the shift isn't given as a value.", "The remaining notes are on the crystal's structure and ground state.", "The crystal lies 78 meV per atom above another structure of this formula, a measured one (COD 1510461) in space group Pn-3m.", "In r²SCAN, a gap as narrow as this crystal's is often half the real one, or less."]}, "run_times": {"this_property": ["r²SCAN single point with electric field gradients (6 atoms, 320 k-points): 23 s on 4 vCPUs (Intel Xeon).", "r²SCAN single point (6 atoms, 320 k-points): 10 s on 4 vCPUs (AMD EPYC).", "Together these used 2.2 vCPU-minutes."]}}